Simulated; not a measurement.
{"film": "NbSi2", "face": "NbSi₂(10-12)", "precursor": "NbCl5", "co_reactants": ["Si2Cl6", "H2"], "about": "A calculated cycle of thermal atomic layer deposition (ALD), in growth on one face of the film itself, so it says nothing of nucleation on another material. Its values are calculated, and use a measurement only where they say so. The precursor and the process may never have been tried, and volatility wasn't calculated. * marks an adsorbed species, (g) a gas and (s) a solid. Formulas show which atoms are joined, and no multiple bonds.", "caveat": "In rev-vdW-DF2's tests of this slab with Cl, CO and an adatom, a finer k-mesh than the energies' moved an energy of adsorption by up to 0.006 eV (0.5%), a wider cell (where the site was the same) by 0.01 eV (1.0%), and more held layers by 0.03 eV (2.5%), where the percentages are of those energies' mean size.", "series": ["Thermal ALD on NbSi₂(10-12) with Si2Cl6 and then H2, in which the metal's precursor changes", "Thermal ALD on NbSi₂(10-12) from NbCl5, in which the co-reactant changes", "Thermal ALD from NbCl5 and Si2Cl6 and then H2, in which the film or its face changes"], "conditions": "NbCl5 at 10 Pa for 2 s, then Si2Cl6 at 100 Pa for 10 s, then H2 at 100 Pa for 10 s, each followed by 5 s in vacuum.", "method": {"slab": "The slab was cut from the crystal at rev-vdW-DF2's lattice (a = 4.810, c = 6.607 Å), and is 7.6 Å thick, with its lowest 52% of atoms held and Si outermost. In rev-vdW-DF2 it had the lowest surface energy, by only 1 to 3%, of 24 endings of 6 low-index faces that aren't polar, each in its smallest cell, at chemical potentials midway between those of the film's equilibria with its two neighbouring solids.", "dft": "Plane-wave PAW DFT in our DFT code. Each adsorbed fragment and each step was calculated alone on a slab about 11 to 14 Å wide. Learned potentials proposed poses and paths, and rev-vdW-DF2 gave the structures and the adsorbates' harmonic vibrations. r²SCAN+rVV10, optB88-vdW and RPBE are single points on those. optB88-vdW is close kin to rev-vdW-DF2, so their agreement shows little. RPBE has no dispersion, and can leave a molecule unbound on those structures, which acts as a false barrier to its landing, so its kinetics means little for bulky precursors.", "network": "The steps were listed by rule: the loss of each ligand, the scissions of small fragments, chosen transfers of H and of ligands, and the ways to volatile products. A step outside that list may be faster. A metal complex or silane that any of our cycles doses is taken only in the pose in which it lands, even where a step makes it on the face. Some have a form that is lower by 0.2 to about 2 eV, so such a step can be far too slow.", "rates": "Harmonic transition-state theory, on the adsorbates' own modes less a saddle's lowest, with those under 50 cm⁻¹ raised to that, and ideal gases with their full entropy. There's no tunnelling, and equivalent paths count once. Diffusion and a molecule's landing in its adsorbed state are assumed to have no barrier. An atom joins or leaves a solid, with no barrier, as a bare adatom. On a flat face a lone one usually lies well above the solid, so the last ligand may leave more easily at a real step or island. A metal atom can also do so with one of the face's O, as at a kink, and in a further run with one halogen. Either can give etching, which may or may not be real. Where DFT's layers of a compound film's own elements, or of Al or Zn, gather into islands, atoms also pass straight between those and the solids, which can speed etching as well as growth, though a step's values are a lone adatom's. Other atoms first have to leave theirs.", "simulation": "Our own mean-field rate equations, with 15 sites a nm² and nothing fitted to measurements, ran from the clean face for up to 100 cycles. Residues can go on building up for thousands, so even a growth that isn't marked as still changing may later fall, or stop. By-products never return, one with a metal, Si or B but no C or H leaves no faster than its vapour pressure in that functional allows (where it isn't also a reactant, and the calculated solids and 100 Pa of O2 can make it up; RPBE's is often many powers of ten above the others', and can give false etching), and the face keeps its structure. In a cycle, residues stay on top and block the face, and a solid that their chemical potentials favour is only noted. The precursor was also run by itself, on the steps that all its cycles on this face share, and once more with its metal's carbides, nitrides, oxides and phosphides free to grow and one atomic layer of the film within reach. Any carbon of its own can also become graphite, with no barrier, in a third such run, and in no other. In those three its own O, and its N except on a nitride, are crowded as its other fragments are. No other solid has a surface of its own, so the model can miss the growth of an oxide that ends a real window. The cycles ended sooner only where they repeated exactly, or were very slow to integrate. Any others are marked as still changing if their deposit varied by over 5% plus 0.005 atoms a nm² in the last 30, unless they swing. A swing's mean can depend on the time steps. The metal and each calculated compound of the film's two elements can grow, with no barrier to nucleation or to mixing, though a bare metal atom reaches a compound only through its pure solid, and one atomic layer of the earlier film can react in each cycle, or in the whole of a reactant's run by itself. Many windows rest on that depth. Si or B that nothing takes up stays adsorbed, so its dose limits itself by assumption. Bare foreign adatoms that are under 1e-20 a site name no solid, unless the face also holds islands of them, or bare carbon chains.", "crowding": "A fragment's binding weakens as in DFT's layers of it, or of one with the same two or more atoms other than H, and steeply beyond the densest, which a small cell can make too sharp for a large ligand. Any other, and NH3, is raised by the layer's spreading pressure times its van der Waals footprint, and if it's volatile by at most its binding. Any attraction in DFT's layers is left out, unless single atoms gather into islands. A gas with a calculated vapour pressure counts as volatile above 1e-4 Pa, a sharp switch that can itself start or stop the growth. Only this cycle's own layers lend their curves, so another cycle on this face may crowd the same fragment differently. A molecule that may lie on top of the layer takes almost no room, so one that evaporates slowly can pile up past a layer. A metal complex's saddle is raised as its reactants are, and any other by the mean of its two sides. There are no hydrogen bonds between unlike species, so NH3 and H2O are hindered too much. In 5678 of our rev-vdW-DF2 calculations of a fragment or a saddle in a layer of another, made after this rule was chosen, the mean rise was 0.52 eV, and 0.80 eV by this rule, whose mean error was 0.50 eV (77% of the rises' mean size). 40% of those layers were of O, CO, Cl or F, and 75% on pure metals. A full layer can jam, since a step's products need their whole size in it, which can give a false lack of growth. Growth can be very sensitive to those sizes: making one residue 7% smaller cut one cycle's a hundredfold, and giving fragments that differ only in H their own sizes, in place of one, moved some onsets by over 200 K, in several functionals alike. The model also assumes that H crowds only H, that bare metal atoms crowd only each other, that a co-reactant's own O, N, halogen, Si, B, Al or Zn species crowd only each other (but for O beside a halide or oxide precursor), and that all the rest crowd each other. In DFT's layers those groups do crowd each other. The assumption stands in for a real layer's defects and for reactions on top of it, so the groups' amounts can add up to more than a real face holds. One further run has a single group."}, "checks_against_measurements": ["This model missed our pass mark against published processes (70% of each outcome right, and temperatures within 50 K, better than guessing their median and 75% in order). So did an earlier version, whose cases guided its changes. It ran at its own doses, on flat faces, and is fitted to no case, but wasn't built blind to any. Growth counted, self-limited or not, at any temperature that the paper tried, unless one foreign solid stayed favoured. The figures are rev-vdW-DF2's. Its new cases are too few for a pass. Of 6 processes that grew the metal, it grew it in 3, but all of those are just old cases with one more dose. In 6 that grew an oxide or a nitride, it grew no metal, but nothing else either. For 7 precursors, its temperatures of decomposition were a mean 219 K from the published ones (42% of the absolute temperature; +162 K with its sign), or 120 K (23%; +40 K) if their carbon can become graphite, against 85 K for guessing their median. Many of the published ones are only upper bounds, and one is disputed. On the old cases, which are no test of the changes, it grew the metal in 19 of the 24 that did (RPBE in 4, and rev-vdW-DF2 in 2 if every adsorbate crowds every other), and wrongly in 3 of the 11 that didn't. It was off by 78 K (16%; +58 K) in 18 lowest reported temperatures of growth, against 47 K for guessing, and by 267 K (50%; +255 K) in 8 of decomposition, or 126 K (24%; +37 K) with graphite, against 86 K. Temperatures outside 50 to 650 °C count as those ends, and without graphite 9 of the 15 precursors didn't decompose below 650 °C. Most of the processes that grew the metal burn the ligands of Ru, Rh or Ir, and none confirms the model's growth from a chloride, or of a silicide or an aluminide.", "Against the tabulated enthalpies of 26 whole reactions of 12 precursors (halides, carbonyls and RuO₄), for each molecule of precursor, the mean absolute error was 1.57 eV (47% of the mean size) in rev-vdW-DF2, 1.59 (47%) in r²SCAN+rVV10, 1.94 (57%) in optB88-vdW and 1.76 (52%) in RPBE. Every one was too far uphill in every method, so the methods' spread doesn't show this error. VASP repeated three of them in all but RPBE, and was a further 0.05 to 0.36 eV uphill (2% to 13% of the error). In rev-vdW-DF2, 93 differences between them of over 0.3 eV (5.1 on average) were 15% off, and 95% had the right sign. So rev-vdW-DF2 missed our pass mark (0.5 eV and 15%). For 3 that burn two precursors' ligands, the mean absolute error was 5.53 eV (8.9% of the mean size) in rev-vdW-DF2, 4.46 (7.1%) in r²SCAN+rVV10, 5.67 (9.1%) in optB88-vdW and 4.88 (7.8%) in RPBE. So rev-vdW-DF2 missed our pass mark (the same).", "Against 15 barriers of small molecules on Ru, Rh, Ir and NiAl, derived from measurements (three are those of functionals that match molecular beams, one of them RPBE), the mean absolute error was 0.41 eV (46% of the mean size) in rev-vdW-DF2, 0.50 (55%) in r²SCAN+rVV10, 0.35 (39%) in optB88-vdW and 0.16 (18%) in RPBE. On average rev-vdW-DF2 put the 7 from the gas 0.56 eV (77%) too low, the 5 splittings on the surface 0.29 eV (31%) too low and the 3 recombinations 0.28 eV (22%) too high. In rev-vdW-DF2, 29 differences between them of over 0.2 eV (0.87 on average) were 58% off, and 86% had the right sign. So rev-vdW-DF2 missed our pass mark (0.2 eV and 25%, with differences under 50% off and 85% right in sign). RPBE met it. Trends between faces are barely tested. No measured case had a halogen, a precursor or a large ligand, or was on Mo or a silicide.", "Against 9 binding energies of H, O and small molecules on Ru, Rh and Ir, derived from measurements, the mean absolute error was 0.33 eV (29% of the mean size) in rev-vdW-DF2, 0.49 (43%) in r²SCAN+rVV10, 0.33 (29%) in optB88-vdW and 0.29 (25%) in RPBE. In rev-vdW-DF2, all of them were too strong. RPBE's error is mostly that of NH₃ and two alkanes, which it binds too weakly or not at all. In rev-vdW-DF2, 7 differences between them of over 0.2 eV (0.61 on average) were 25% off, and 100% had the right sign. So rev-vdW-DF2 missed our pass mark (0.2 eV and 25%, with differences under 50% off and 85% right in sign). Trends between faces are barely tested. No measured case had a halogen, a precursor or a large ligand, or was on Mo or a compound."], "this_network": {"fragments": 28, "steps": {"with a saddle": 35, "with an estimated top": 2, "dropped, since a fragment of theirs falls apart by itself": 1}, "layers": 7}, "how_steps_are_given": "Each functional's list is the reaction energy and the barrier (electronic, in eV), and log10 of the rate constant per second at 200, 300 and 400 °C. All are for the bare face, and count from reactants that lie apart, so crowding changes them. A rate is the constant times each reactant's coverage, and a landing's is for one site at its dose's pressure. The bonds and the prefactor are rev-vdW-DF2's, and the prefactor goes with the electronic barrier at 300 °C. The lists of fastest steps rank only scissions, chosen transfers and desorption, and not additions or most other reverse steps, which may be faster.", "cycle": {"simulation": "rev-vdW-DF2's at 400 °C", "outcome": "etching; a dose converts or removes nearly all of the main solid within reach, so the amounts may depend on that assumed depth", "route": "A closed route for one unit of film, which doesn't run at any useful rate. It's pieced together from the commonest steps in any of that simulation's cycles, with a preference for taking up a co-reactant and for ordinary by-products.", "net": {"reaction": "NbCl5(g) + 11/2 Si2Cl6(g) + H2(g) → NbSi2(s) + 9 SiCl4(g) + 2 HCl(g)", "electronic energy, and free energy at 200, 300 and 400 °C with each gas at 1 bar, in eV": {"rev-vdW-DF2": [-0.8, -2.71, -3.06, -3.39], "r²SCAN+rVV10": [-1.16, -3.07, -3.42, -3.76], "optB88-vdW": [-0.05, -1.95, -2.31, -2.64], "RPBE": [-0.99, -2.9, -3.25, -3.58]}, "agreement": "The functionals agree on the sign at 300 °C, where they differ by up to 1.11 eV, or 37% of its mean size.", "by_other_methods": {"about": "Enthalpy at 298 K, partly from measurement. The gases and the solid's free atoms are in each method, in Gaussians, with rev-vdW-DF2's vibrations. The atoms condense by their elements' measured enthalpies of sublimation (CRC Handbook, 2000), and a compound forms from its elements in rev-vdW-DF2. It has no spin–orbit coupling, whose lowering of a heavy atom would put deposition further downhill. No rate or simulation uses it. Against the tabulated enthalpies of 12 reductions of gaseous halides and oxides by H₂, the mean absolute error was 0.46 eV (20% of the mean size) in ωB97M-V, 0.55 (23%) in ωB97M(2) and 0.35 (15%) in CCSD(T). So ωB97M-V missed our pass mark (0.5 eV and 15%). On the 26 reactions by which the slabs' methods were checked, the mean absolute error was 0.72 eV (21% of the mean size) in ωB97M-V, 0.85 (25%) in ωB97M(2) and 0.32 (9.4%) in CCSD(T). On the 3 that burn ligands, the mean absolute error was 1.68 eV (2.7% of the mean size) in ωB97M-V, 1.68 (2.7%) in ωB97M(2) and 0.32 (2.1%) in CCSD(T) (on the 1 that gave a value). No scored case had Rh or Ir.", "enthalpy_at_25_°C_eV": {"CCSD(T)": -2.69, "ωB97M-V": -2.91, "ωB97M(2)": -2.56}}}, "doses": [{"dose": "NbCl5", "sum": "NbCl5(g) + 2 Si* → NbSi2(s) + 5 Cl*", "steps": [{"step": "NbCl5(g) → NbCl5*", "rev-vdW-DF2": [-2.58, 0.0, 3.7, 3.6, 3.6], "r²SCAN+rVV10": [-2.65, 0.0, 3.7, 3.6, 3.6], "optB88-vdW": [-2.44, 0.0, 3.7, 3.6, 3.6], "RPBE": [-0.85, 0.0, 3.7, 3.6, 3.6]}, {"step": "NbCl5* → NbCl4* + Cl*", "rev-vdW-DF2": [-0.66, 0.36, 9.4, 10.0, 10.5], "r²SCAN+rVV10": [-0.74, 0.08, 12.4, 12.5, 12.6], "optB88-vdW": [-0.6, 0.25, 10.5, 11.0, 11.3], "RPBE": [-0.67, 0.33, 9.7, 10.3, 10.8], "bonds_at_the_saddle": "Nb–Cl 3.46 Å", "log10_prefactor": 13.2}, {"step": "NbCl4* → NbCl3* + Cl*", "rev-vdW-DF2": [-0.73, 0.12, 11.5, 11.7, 11.9], "r²SCAN+rVV10": [-0.98, 0.17, 11.0, 11.3, 11.6], "optB88-vdW": [-0.77, 0.09, 11.9, 12.1, 12.2], "RPBE": [-0.77, 0.05, 12.3, 12.4, 12.5], "bonds_at_the_saddle": "Nb–Cl 3.67 Å", "log10_prefactor": 12.8}, {"step": "NbCl3* → NbCl2* + Cl*", "rev-vdW-DF2": [-0.12, 0.46, 8.0, 8.9, 9.5], "r²SCAN+rVV10": [0.03, 0.52, 7.4, 8.4, 9.0], "optB88-vdW": [-0.05, 0.44, 8.2, 9.1, 9.6], "RPBE": [0.25, 0.41, 8.6, 9.3, 9.9], "bonds_at_the_saddle": "Nb–Cl 3.23 Å", "log10_prefactor": 12.9}, {"step": "NbCl2* → NbCl* + Cl*", "rev-vdW-DF2": [-0.12, 0.34, 9.9, 10.5, 11.0], "r²SCAN+rVV10": [-0.27, 0.25, 10.8, 11.3, 11.6], "optB88-vdW": [-0.09, 0.31, 10.2, 10.7, 11.1], "RPBE": [-0.66, 0.0, 13.0, 13.1, 13.1], "bonds_at_the_saddle": "Nb–Cl 3.38 Å", "log10_prefactor": 13.5}, {"step": "NbCl* → Nb* + Cl*", "rev-vdW-DF2": [0.78, 1.2, -0.6, 1.6, 3.2], "r²SCAN+rVV10": [0.58, 1.29, -1.5, 0.9, 2.6], "optB88-vdW": [0.82, 1.22, -0.8, 1.4, 3.0], "RPBE": [1.02, 1.38, -2.5, 0.1, 1.9], "bonds_at_the_saddle": "Nb–Cl 3.40 Å", "log10_prefactor": 12.2}, {"step": "Nb* → Nb(s)", "reaction_energy_eV": {"rev-vdW-DF2": -0.3, "r²SCAN+rVV10": 0.05, "optB88-vdW": -0.34, "RPBE": -0.16}}, {"step": "1/2 Nb(s) + Si* → 1/2 NbSi2(s)", "times": "2", "reaction_energy_eV": {"rev-vdW-DF2": -0.68, "r²SCAN+rVV10": -0.78, "optB88-vdW": -0.56, "RPBE": -0.66}}]}, {"dose": "Si2Cl6", "sum": "11/2 Si2Cl6(g) + 5 Cl* → 9 SiCl4(g) + 2 SiCl*", "steps": [{"step": "Si2Cl6(g) → Si2Cl6*", "times": "11/2", "rev-vdW-DF2": [-0.52, 0.0, 4.7, 4.7, 4.4], "r²SCAN+rVV10": [-0.54, 0.0, 4.7, 4.7, 4.5], "optB88-vdW": [-0.67, 0.0, 4.7, 4.7, 4.6], "RPBE": [0.43, 0.43, -4.6, -3.6, -2.8]}, {"step": "Si2Cl6* → 2 SiCl3*", "times": "11/2", "note": "Its top isn't a converged saddle, but is held where a learned potential's was.", "rev-vdW-DF2": [-1.34, 0.3, 8.9, 9.5, 9.8], "r²SCAN+rVV10": [-1.13, 0.32, 8.7, 9.3, 9.7], "optB88-vdW": [-1.14, 0.35, 8.4, 9.0, 9.5], "RPBE": [-0.58, 0.64, 5.3, 6.5, 7.3], "log10_prefactor": 12.1}, {"step": "SiCl3* → SiCl2* + Cl*", "times": "2", "rev-vdW-DF2": [-0.39, 0.12, 11.2, 11.4, 11.6], "r²SCAN+rVV10": [-0.5, 0.15, 10.9, 11.1, 11.3], "optB88-vdW": [-0.38, 0.15, 10.9, 11.1, 11.3], "RPBE": [-0.44, 0.2, 10.4, 10.8, 11.0], "bonds_at_the_saddle": "Cl–Si 2.42 Å", "log10_prefactor": 12.5}, {"step": "SiCl2* → SiCl* + Cl*", "times": "2", "rev-vdW-DF2": [-0.88, 0.21, 10.2, 10.6, 10.9], "r²SCAN+rVV10": [-0.96, 0.3, 9.2, 9.8, 10.2], "optB88-vdW": [-0.76, 0.31, 9.1, 9.7, 10.1], "RPBE": [-0.69, 0.27, 9.6, 10.1, 10.4], "bonds_at_the_saddle": "Si–Cl 2.34 Å", "log10_prefactor": 12.4}, {"step": "SiCl3* + Cl* → SiCl4*", "times": "9", "rev-vdW-DF2": [1.19, 1.64, -4.9, -1.8, 0.3], "r²SCAN+rVV10": [1.1, 1.64, -4.9, -1.8, 0.3], "optB88-vdW": [1.06, 1.55, -4.0, -1.1, 0.9], "RPBE": [0.57, 1.34, -1.7, 0.8, 2.6], "bonds_at_the_saddle": "Si–Cl 2.17 Å", "log10_prefactor": 12.6}, {"step": "SiCl4* → SiCl4(g)", "times": "9", "rev-vdW-DF2": [0.41, 0.41, 12.0, 12.5, 12.9], "r²SCAN+rVV10": [0.41, 0.41, 11.9, 12.5, 12.8], "optB88-vdW": [0.52, 0.52, 10.8, 11.6, 12.1], "RPBE": [-0.22, 0.0, 13.0, 13.1, 13.1], "log10_prefactor": 16.1}]}, {"dose": "H2", "sum": "H2(g) + 2 SiCl* → 2 HCl(g) + 2 Si*", "steps": [{"step": "H2(g) → H2*", "rev-vdW-DF2": [-0.23, 0.0, 5.5, 5.3, 5.2], "r²SCAN+rVV10": [-0.3, 0.0, 5.8, 5.7, 5.7], "optB88-vdW": [-0.16, 0.0, 4.9, 4.8, 4.7], "RPBE": [-0.02, 0.0, 3.3, 3.5, 3.6]}, {"step": "SiCl* → Cl* + Si*", "times": "2", "rev-vdW-DF2": [-0.1, 0.69, 5.3, 6.6, 7.5], "r²SCAN+rVV10": [-0.1, 0.89, 3.1, 4.8, 5.9], "optB88-vdW": [-0.16, 0.71, 5.1, 6.4, 7.3], "RPBE": [0.0, 0.83, 3.8, 5.3, 6.4], "bonds_at_the_saddle": "Si–Cl 2.62 Å", "log10_prefactor": 12.6}, {"step": "H2* → 2 H*", "note": "Its top is the highest of several saddles.", "rev-vdW-DF2": [-0.68, 0.67, 6.6, 7.8, 8.7], "r²SCAN+rVV10": [-0.78, 0.73, 6.0, 7.3, 8.3], "optB88-vdW": [-0.68, 0.63, 7.0, 8.2, 9.1], "RPBE": [-0.61, 0.65, 6.8, 8.0, 8.9], "bonds_at_the_saddle": "H–H 0.77 Å", "log10_prefactor": 13.7}, {"step": "Cl* + H* → HCl*", "times": "2", "rev-vdW-DF2": [1.67, 1.72, -4.6, -1.4, 0.9], "r²SCAN+rVV10": [1.86, 1.88, -6.3, -2.8, -0.3], "optB88-vdW": [1.62, 1.7, -4.4, -1.2, 1.0], "RPBE": [1.36, 1.48, -2.0, 0.8, 2.7], "bonds_at_the_saddle": "Cl–H 1.36 Å", "log10_prefactor": 13.7}, {"step": "HCl* → HCl(g)", "times": "2", "rev-vdW-DF2": [0.23, 0.23, 11.8, 12.1, 12.3], "r²SCAN+rVV10": [0.23, 0.23, 11.9, 12.1, 12.3], "optB88-vdW": [0.27, 0.27, 11.4, 11.8, 12.0], "RPBE": [-0.02, 0.0, 13.0, 13.1, 13.1], "log10_prefactor": 14.1}]}]}, "competing_reactions": {"fastest_steps_of_each_reactant_and_ligand": {"NbCl5*": [{"step": "NbCl5* → NbCl4* + Cl*", "values": "as above"}, {"step": "NbCl5* + Si* → NbCl4* + SiCl*", "rev-vdW-DF2": [-0.55, 1.08, 0.7, 2.7, 4.1], "r²SCAN+rVV10": [-0.63, 1.04, 1.1, 3.1, 4.4], "optB88-vdW": [-0.44, 1.14, 0.0, 2.1, 3.6], "RPBE": [-0.67, 1.4, -2.7, -0.1, 1.7], "bonds_at_the_saddle": "Nb–Cl 2.63 Å, Cl–Si 2.56 Å", "log10_prefactor": 12.2}, {"step": "NbCl5* + SiCl3* → NbCl4* + SiCl4*", "note": "In DFT further bonds parted beyond its top.", "rev-vdW-DF2": [0.53, 1.33, -1.2, 1.3, 3.0], "r²SCAN+rVV10": [0.37, 1.18, 0.4, 2.6, 4.1], "optB88-vdW": [0.46, 1.2, 0.1, 2.4, 3.9], "RPBE": [-0.09, 1.53, -3.3, -0.5, 1.5], "bonds_at_the_saddle": "Nb–Cl 2.64 Å, Cl–Si 2.70 Å", "log10_prefactor": 13.0}, {"step": "NbCl5* → NbCl5(g)", "rev-vdW-DF2": [2.58, 2.58, -8.2, -3.6, -0.4], "r²SCAN+rVV10": [2.65, 2.65, -9.0, -4.3, -1.0], "optB88-vdW": [2.44, 2.44, -6.8, -2.4, 0.6], "RPBE": [0.85, 0.85, 10.1, 11.5, 12.5], "log10_prefactor": 19.0}], "Si2Cl6*": [{"step": "Si2Cl6* → Si2Cl6(g)", "rev-vdW-DF2": [0.52, 0.52, 12.1, 12.9, 13.1], "r²SCAN+rVV10": [0.54, 0.54, 11.9, 12.7, 13.1], "optB88-vdW": [0.67, 0.67, 10.5, 11.6, 12.3], "RPBE": [-0.43, 0.0, 13.0, 13.1, 13.1], "log10_prefactor": 17.5}, {"step": "Si2Cl6* → SiCl2SiCl3* + Cl*", "rev-vdW-DF2": [-1.35, 0.29, 9.2, 9.7, 10.1], "r²SCAN+rVV10": [-1.31, 0.4, 7.9, 8.7, 9.2], "optB88-vdW": [-1.23, 0.33, 8.7, 9.3, 9.7], "RPBE": [-0.79, 0.71, 4.7, 6.0, 6.9], "bonds_at_the_saddle": "Si–Cl 2.21 Å", "log10_prefactor": 12.2}, {"step": "Si2Cl6* → 2 SiCl3*", "values": "as above"}], "H2*": [{"step": "H2* → H2(g)", "rev-vdW-DF2": [0.23, 0.23, 13.0, 13.1, 13.1], "r²SCAN+rVV10": [0.3, 0.3, 12.4, 12.8, 13.1], "optB88-vdW": [0.16, 0.16, 13.0, 13.1, 13.1], "RPBE": [0.02, 0.02, 13.0, 13.1, 13.1], "log10_prefactor": 15.1}, {"step": "H2* → 2 H*", "values": "as above"}, {"step": "H2* + Cl* → HCl* + H*", "rev-vdW-DF2": [0.99, 1.32, 0.0, 2.3, 4.0], "r²SCAN+rVV10": [1.07, 1.41, -1.0, 1.5, 3.3], "optB88-vdW": [0.94, 1.3, 0.3, 2.5, 4.1], "RPBE": [0.74, 1.21, 1.2, 3.3, 4.8], "bonds_at_the_saddle": "H–H 1.06 Å, H–Cl 1.52 Å", "log10_prefactor": 13.9}]}, "the_precursor_alone": {"about": "One dose and purge of the precursor on the clean face at 400 °C, in rev-vdW-DF2's simulation.", "gases_given_off_less_taken_up_per_nm2": {"NbCl4(g)": 63, "NbCl5(g)": -58, "SiCl4(g)": 5.4, "SiCl2(g)": 4.6, "Cl2(g)": 0.0065}, "left_on_each_nm2": {"Cl*": 6.9}, "one_of_its_routes": "NbCl5(g) → NbCl4(g) + Cl*", "steps": [{"step": "NbCl5(g) → NbCl5*", "values": "as above"}, {"step": "NbCl5* → NbCl4* + Cl*", "values": "as above"}, {"step": "NbCl4* → NbCl4(g)", "rev-vdW-DF2": [2.91, 2.91, -11.5, -6.3, -2.6], "r²SCAN+rVV10": [2.84, 2.84, -10.8, -5.7, -2.1], "optB88-vdW": [2.73, 2.73, -9.6, -4.7, -1.3], "RPBE": [1.24, 1.24, 6.2, 8.4, 9.8], "log10_prefactor": 19.3}]}, "by_thermodynamics": {"about": "Each reactant's most favourable overall reaction by itself or with the film, whatever its rate, among the calculated solids and this network's gases, by rev-vdW-DF2's free energy at 300 °C.", "NbCl5": {"reaction": "1.321 NbSi2(s) + NbCl5(g) → 0.4643 Nb5Si3(s) + 5/4 SiCl4(g)", "electronic energy, and free energy at 200, 300 and 400 °C with each gas at 1 bar, in eV": {"rev-vdW-DF2": [-0.49, -0.55, -0.56, -0.57], "r²SCAN+rVV10": [-0.76, -0.82, -0.83, -0.84], "optB88-vdW": [-0.53, -0.59, -0.6, -0.61], "RPBE": [-0.56, -0.62, -0.63, -0.64]}, "agreement": "The functionals agree on the sign at 300 °C, where they differ by up to 0.27 eV, or 41% of its mean size."}, "Si2Cl6": {"reaction": "Si2Cl6(g) → 1/2 Si(s) + 3/2 SiCl4(g)", "electronic energy, and free energy at 200, 300 and 400 °C with each gas at 1 bar, in eV": {"rev-vdW-DF2": [-0.11, -0.37, -0.41, -0.46], "r²SCAN+rVV10": [-0.16, -0.42, -0.46, -0.51], "optB88-vdW": [-0.07, -0.33, -0.38, -0.42], "RPBE": [-0.11, -0.38, -0.42, -0.47]}, "agreement": "The functionals agree on the sign at 300 °C, where they differ by up to 0.08 eV, or 19% of its mean size."}, "H2": "none"}, "decomposition_in_the_gas": {"method": "Single points in Gaussian bases in our DFT code, on PBE0-D3(BJ) structures, for the single steps that a search with the learned potential OrbMol-v2 found likeliest. Saddles have transition-state theory's rates, and bonds that break without one a ceiling, from rejoining at every collision. The rates are for 10 Pa of the vapour in 100 Pa of N2, and are forward ones alone, so less is lost where the products rejoin. Surfaces, chains and routes of several steps aren't counted, and can be far faster. Against 5 measured rates of silanes' and aluminium alkyls' eliminations at high pressure, the rates were off by a mean factor of 18.1 in ωB97M-V, 19.8 in PBE0-D3(BJ) and 86.0 in r²SCAN-D4. As free-energy barriers, in ωB97M-V, 8 differences between them of over 0.2 eV (0.68 on average) were 29% off, and 100% had the right sign. So ωB97M-V missed our pass mark (tenfold, with differences under 50% off and 85% right in sign). No transition metal's rate was checked, nor the slowing at low pressure. These rates aren't in the simulation.", "NbCl5": {"fastest_at_400_°C": "NbCl5 → NbCl4 + Cl", "log10 of a ceiling on the calculated channels' forward rate per second at 200, 300 and 400 °C": {"ωB97M-V": [-11.9, -7.1, -3.9], "PBE0-D3(BJ)": [-13.6, -8.3, -4.9], "r²SCAN-D4": [-16.0, -10.3, -6.4], "ωB97M(2)": [-13.5, -8.3, -4.8], "CCSD(T)": [-12.8, -7.7, -4.4]}}, "Si2Cl6": {"fastest_at_400_°C": "Si2Cl6 → SiCl4 + SiCl2", "log10 of the calculated channels' forward rate per second at 200, 300 and 400 °C": {"ωB97M-V": [-7.2, -3.5, -1.0], "PBE0-D3(BJ)": [-7.7, -3.9, -1.3], "r²SCAN-D4": [-7.7, -4.0, -1.3], "ωB97M(2)": [-8.3, -4.4, -1.7], "CCSD(T)": [-8.8, -4.8, -2.1]}}, "H2": {"fastest_at_400_°C": "H2 → 2 H", "log10 of a ceiling on the calculated channels' forward rate per second at 200, 300 and 400 °C": {"ωB97M-V": [-39.8, -31.6, -25.8], "PBE0-D3(BJ)": [-38.0, -30.1, -24.5], "r²SCAN-D4": [-39.4, -31.3, -25.6], "ωB97M(2)": [-39.8, -31.6, -25.8], "CCSD(T)": [-40.2, -31.9, -26.1]}}}}, "simulated_growth": {"about": "Simulated every 25 °C. Growth is the metal's atoms a nm² in the last cycle, and counts from 0.15. It's unlimited, as in chemical vapour deposition, if it's over 30 or if a dose of the precursor by itself still deposits over a quarter as much after 200 to 1,900 s of it, on the shared steps, which lack any traps or routes that this cycle's add. That deposit may then still be changing, by tenfold or more. What one reactant deposits otherwise is named at about that share, and etching is a net loss of the metal. Such rates assume an endless supply of gas. Self-limited growth needn't be saturated, since the cycle may clear the residues that stop a reactant by itself. A window is where growth is self-limited, the metal's share of the deposit is within 9 at.% of the film's, the precursor doesn't go on depositing with its residues, and no foreign solid is named. One is named only if it's favoured at the end of every dose (in unlimited growth, of the precursor's), among the elements and the incomplete set of compounds, nearly all binary, that were calculated. The face also has to hold over one atom a nm² of each of its foreign elements, even if only in whole ligands, so a solid may be favoured within a window too. Of several, the one that gains most for each of its atoms is named, though another may be more stable. All four functionals put every checked deposition from a halide, a carbonyl or RuO4 too far uphill, by about half of its enthalpy's mean size, so a lack of growth, or etching, may be false even where they agree.", "doubt": "NbCl4 leaves as fast as its vapour pressure in the model allows at 50 °C in r²SCAN+rVV10; 100 to 125 °C in optB88-vdW. That rate is an upper bound, and the pressure can be several powers of ten off, so any etching, onset or end of growth there is unsure. In rev-vdW-DF2 at 225 to 400 °C a dose converts or removes nearly all of the main solid in the one layer within reach, so with a deeper reach it might go on. Near or below the simulated amounts of Cl*, Si* and SiCl*, DFT's layers rebuild the face or react, so their saturation is unsure, and a real face may go on reacting.", "rev-vdW-DF2": {"outcomes": {"50 to 75 °C": "no growth of NbSi2, with solid Nb3Cl8 favoured", "100 to 125 °C": "no growth of NbSi2, with solid Nb3Cl7 favoured", "150 °C": "etching, with solid Nb3Cl7 favoured", "175 to 200 °C": "etching", "225 to 650 °C": "etching; a dose converts or removes nearly all of the main solid within reach, so the amounts may depend on that assumed depth"}, "°C": [100, 150, 200, 250, 300, 350, 400], "Nb in a cycle": [0, -0.18, -1.9, -5.0, -5.0, -5.0, -5.0], "Si in a cycle": [-0.0086, -0.37, -3.8, -10, -10, -10, -10], "Nb from the precursor alone": [0, "etches all within reach", "etches all within reach", "etches all within reach", "etches all within reach", "etches all within reach", "etches all within reach"], "where_the_film_loses_almost_only_Si,_which_can't_last": "50 °C", "at_125_°C_where_the_cycles_give_no_growth": {"left_on_each_nm2": {"Cl*": 6.5, "SiCl3*": 2.6, "H*": 1.8, "SiCl*": 0.089}}}, "r²SCAN+rVV10": {"outcomes": {"50 to 150 °C": "no growth of NbSi2, with solid Nb3Cl8 favoured", "175 °C": "no growth of NbSi2", "200 to 225 °C": "etching", "250 to 650 °C": "etching; a dose converts or removes nearly all of the main solid within reach, so the amounts may depend on that assumed depth"}, "°C": [100, 150, 200, 250, 300, 350, 400], "Nb in a cycle": [0, -0.018, -0.35, -3.6, -5.0, -5.0, -5.0], "Si in a cycle": [0, -0.036, -0.71, -7.1, -10, -10, -10], "Nb from the precursor alone": [0, -0.0054, "etches all within reach", "etches all within reach", "etches all within reach", "etches all within reach", "etches all within reach"], "where_the_film_loses_almost_only_Si,_which_can't_last": "50 °C", "at_175_°C_where_the_cycles_give_no_growth": {"left_on_each_nm2": {"Cl*": 6.5, "H*": 2.1, "SiCl*": 0.7}}}, "optB88-vdW": {"outcomes": {"50 °C": "no growth of NbSi2, with solid Nb3Cl8 favoured", "75 to 100 °C": "no growth of NbSi2", "125 to 150 °C": "no growth of NbSi2, with solid Nb3Cl8 favoured", "175 to 200 °C": "etching", "225 to 650 °C": "etching; a dose converts or removes nearly all of the main solid within reach, so the amounts may depend on that assumed depth"}, "°C": [100, 150, 200, 250, 300, 350, 400], "Nb in a cycle": [0, -0.13, -2.1, -5.0, -5.0, -5.0, -5.0], "Si in a cycle": [-0.025, -0.26, -4.2, -10, -10, -10, -10], "Nb from the precursor alone": [0, "etches all within reach", "etches all within reach", "etches all within reach", "etches all within reach", "etches all within reach", "etches all within reach"], "where_the_film_loses_almost_only_Si,_which_can't_last": "100 °C", "at_150_°C_where_the_cycles_give_no_growth": {"left_on_each_nm2": {"Cl*": 6.5, "H*": 1.0, "SiCl*": 0.36, "SiCl3*": 0.06}}}, "RPBE": {"outcomes": {"50 to 175 °C": "no growth of NbSi2", "200 to 525 °C": "etching", "550 to 650 °C": "no growth of NbSi2"}, "°C": [100, 150, 200, 250, 300, 350, 400], "Nb in a cycle": [0, -0.024, -0.17, -0.66, -0.48, -0.56, -0.58], "Si in a cycle": [0, -0.048, -0.34, -1.3, -0.96, -1.1, -1.1], "Nb from the precursor alone": [0, -0.014, "etches all within reach", "etches all within reach", "etches all within reach", "etches all within reach", "etches all within reach"], "at_175_°C_where_the_cycles_give_no_growth": {"left_on_each_nm2": {"Cl*": 5.2, "SiCl*": 3.0, "H*": 0.34, "Si*": 0.29}}}, "rev-vdW-DF2, if every adsorbate crowds every other": {"50 °C": "no growth of NbSi2", "75 to 150 °C": "no growth of NbSi2, with solid Nb3Cl8 favoured", "175 to 200 °C": "no growth of NbSi2", "225 to 275 °C": "etching", "300 to 650 °C": "etching; a dose converts or removes nearly all of the main solid within reach, so the amounts may depend on that assumed depth"}, "rev-vdW-DF2, if a metal atom can join or leave the film with one halogen, as at a kink": {"50 to 75 °C": "no growth of NbSi2", "100 to 150 °C": "etching", "175 to 650 °C": "etching; a dose converts or removes nearly all of the main solid within reach, so the amounts may depend on that assumed depth"}}, "one_simulated_cycle": {"about": "Cycle 3 of rev-vdW-DF2's simulation at 400 °C, on each nm². Only the largest amounts are given.", "doses": [{"dose": "NbCl5", "gases_given_off_less_taken_up": {"NbCl4(g)": 68, "NbCl5(g)": -62, "SiCl2(g)": 7.4, "SiCl4(g)": 5.4, "Cl2(g)": 0.0065}, "left_after_its_purge": {"Cl*": 6.9}, "change_in_solids": {"NbSi2(s)": -5.0}}, {"dose": "Si2Cl6", "gases_given_off_less_taken_up": {"SiCl4(g)": 43, "Si2Cl6(g)": -41, "SiCl2(g)": 36}, "left_after_its_purge": {"Cl*": 5.5, "SiCl*": 2.5, "Si*": 0.24}, "change_in_solids": {}}, {"dose": "H2", "gases_given_off_less_taken_up": {"HCl(g)": 7.3, "H2(g)": -3.6, "SiCl2(g)": 0.0083, "SiH2Cl2(g)": 0.0052}, "left_after_its_purge": {"Si*": 2.7, "Cl*": 0.68}, "change_in_solids": {}}]}, "simulated_window_up_to_400_°C": {"rev-vdW-DF2": "none", "r²SCAN+rVV10": "none", "optB88-vdW": "none", "RPBE": "none", "agreement": "No functional has one.", "rev-vdW-DF2, if every adsorbate crowds every other": "none", "rev-vdW-DF2, if a metal atom can join or leave the film with one halogen, as at a kink": "none"}}